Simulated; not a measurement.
{"formula": "Cu2CdGeTe2S2", "space_group": "C2", "property": "Seebeck coefficient against doping and temperature", "of": {"carriers": "holes"}, "method": {"name": "Boltzmann equation at a constant relaxation time, on r²SCAN's bands with spin–orbit coupling", "program": "The DFT code and BoltzTraP2 26.3.1", "known_error": "In our tests on 18 doped crystals with gaps under 1 eV in r²SCAN, it missed 76 measured coefficients by 24 μV/K in the median, and nine in ten by under 100."}, "notes": ["BoltzTraP2 interpolated the bands from 347 k-points that symmetry leaves distinct, and misses further points near the edges by about 2 meV.", "The undoped values hang on the gap, and the coefficient above all on the assumption that electrons and holes have the same relaxation time. At 300 K they hold only for a perfect crystal, since a real one's defects can outnumber so few carriers.", "Each mass is that of one parabolic band with as many holes and the same conductivity or Seebeck coefficient. Those are of the holes alone, and count the undoped crystal's own among them.", "The values without an axis are for grains of all orientations side by side. In so low a symmetry the axes are the conductivity's principal ones, which are found anew at each doping and temperature.", "While one sign of carrier conducts, the coefficient depends on how the relaxation time changes with energy, and not on its length. The second set of values has scattering in proportion to the density of states, which in doped crystals missed measurements by more, nearly always falling short, and sometimes had the wrong sign.", "Doping only moves the Fermi level in the static crystal's bands, which is crude at 10²¹ per cm³. Phonon drag and polarons are left out, and whether the crystal can be so doped or so heated isn't calculated.", "The remaining notes are on the crystal's structure and ground state.", "r²SCAN puts Cu's and Ag's filled d levels too high, so such a compound's gap is typically 0.6 to 1.1 eV too narrow, and can close."], "caution": "Some of these results are doubtful; see the notes after them.", "structure": {"cell": {"a": 12.505, "b": 5.831, "c": 5.839, "beta": 116.08}, "sites": [["Cu", "4c", 0.2502, 0, 0.3031], ["Cd", "2a", 0, 0.479, 0], ["Ge", "2b", 0, 0.0397, 0.5], ["Te", "4c", 0.142, 0.7794, 0.8721], ["S", "4c", 0.1306, 0.2427, 0.3984]], "relaxed_in": "r²SCAN", "starting_structure": "a calculated one from the Open Quantum Materials Database"}, "values": {"net_doping_per_cm3": [1e+18, 1e+19, 1e+20, 1e+21], "seebeck_coefficient_microvolt_per_K": {"300 K": [428, 245, 124, 66], "600 K": [203, 393, 230, 118], "900 K": [-116, 219, 303, 155]}, "seebeck_coefficient_with_scattering_by_density_of_states_microvolt_per_K": {"300 K": [323, 142, 37, 3], "600 K": [-324, 164, 101, 24], "900 K": [-208, -228, 94, 48]}, "seebeck_coefficient_by_axis_microvolt_per_K": {"best conducting": {"300 K": [408, 223, 104, 69], "600 K": [271, 364, 203, 121], "900 K": [-98, 250, 277, 158]}, "second": {"300 K": [452, 270, 135, 56], "600 K": [219, 410, 242, 103], "900 K": [-100, 242, 312, 143]}, "third": {"300 K": [477, 295, 155, 78], "600 K": [52, 437, 271, 133], "900 K": [-154, 140, 335, 166]}}, "conductivity_over_relaxation_time_1e18_per_ohm_m_s": {"300 K": [0.056, 0.52, 4.0, 30], "600 K": [0.069, 0.39, 3.5, 28], "900 K": [0.5, 0.5, 3.1, 26]}, "conductivity_over_relaxation_time_by_axis_1e18_per_ohm_m_s": {"best conducting": {"300 K": [0.1, 0.92, 5.7, 34], "600 K": [0.089, 0.56, 4.7, 33], "900 K": [0.52, 0.58, 3.7, 30]}, "second": {"300 K": [0.048, 0.46, 4.2, 33], "600 K": [0.07, 0.4, 3.8, 30], "900 K": [0.52, 0.54, 3.4, 27]}, "third": {"300 K": [0.019, 0.18, 2.0, 22], "600 K": [0.047, 0.21, 2.1, 21], "900 K": [0.46, 0.38, 2.1, 20]}}, "undoped_seebeck_coefficient_microvolt_per_K": {"300 K": -396, "600 K": -220, "900 K": -151}, "undoped_seebeck_coefficient_with_scattering_by_density_of_states_microvolt_per_K": {"300 K": -617, "600 K": -305, "900 K": -200}, "undoped_seebeck_coefficient_by_axis_microvolt_per_K": {"best conducting": {"300 K": -266, "600 K": -191, "900 K": -152}, "second": {"300 K": -434, "600 K": -214, "900 K": -137}, "third": {"300 K": -538, "600 K": -263, "900 K": -165}}, "undoped_conductivity_over_relaxation_time_1e18_per_ohm_m_s": {"300 K": 0.00083, "600 K": 0.084, "900 K": 0.53}, "undoped_conductivity_over_relaxation_time_by_axis_1e18_per_ohm_m_s": {"best conducting": {"300 K": 0.00098, "600 K": 0.093, "900 K": 0.55}, "second": {"300 K": 0.00083, "600 K": 0.085, "900 K": 0.55}, "third": {"300 K": 0.00068, "600 K": 0.074, "900 K": 0.49}}, "undoped_carriers_of_each_sign_per_cm3": {"300 K": 2700000000000000.0, "600 K": 3.8e+17, "900 K": 3.6e+18}, "fermi_level_below_the_valence_band_top_eV": {"300 K": [-0.06, 0.01, 0.1, 0.27], "600 K": [-0.2, -0.08, 0.05, 0.25], "900 K": [-0.27, -0.2, -0.02, 0.21]}, "conductivity_mass_in_electron_masses": {"300 K": [0.51, 0.54, 0.71, 0.95], "600 K": [0.72, 0.73, 0.8, 1.0], "900 K": [0.89, 0.89, 0.93, 1.1]}, "seebeck_mass_in_electron_masses": {"300 K": [0.6, 0.65, 1.0, 2.3], "600 K": [1.1, 1.1, 1.3, 2.2], "900 K": [1.6, 1.6, 1.7, 2.1]}, "highest_power_factor_over_relaxation_time_1e10_W_per_m_K2_s": {"300 K": 13, "600 K": 39, "900 K": 61}, "doping_at_that_power_factor_per_cm3": {"300 K": 1e+21, "600 K": 1e+21, "900 K": 1e+21}, "seebeck_coefficient_at_that_power_factor_microvolt_per_K": {"300 K": 66, "600 K": 118, "900 K": 155}, "with_a_coefficient_of_at_least_100_microvolt_per_K": {"highest_power_factor_over_relaxation_time_1e10_W_per_m_K2_s": {"300 K": 7.3}, "doping_at_that_power_factor_per_cm3": {"300 K": 2e+20}, "seebeck_coefficient_at_that_power_factor_microvolt_per_K": {"300 K": 100}}, "gap_of_these_bands_eV": 0.36}, "ground_state": {"method": "r²SCAN", "program": "dft", "energy_above_hull_meV_per_atom": 41, "magnetic_order": "none"}, "notes_on_the_results": {"notes": ["The undoped crystal's own electrons and holes change the coefficient by 10 μV/K or more up to 10¹⁸ per cm³ at 600 K and up to 10¹⁹ at 900 K, and the second set's often at heavier doping and lower temperature too. Those values, of which some even have their sign reversed, hang on the gap, and on giving electrons and holes the same relaxation time. r²SCAN usually makes a gap too narrow. HSE06 gives these bands a gap of 0.97 eV.", "The bands have a gap of 0.36 eV, against a gap of 0.41 eV without spin–orbit coupling.", "Within 0.3 eV of their top, the valence bands have maxima at Γ (one valley) and at Γ (one valley, 0.29 eV lower).", "The highest power factor is sought among the dopings of 10¹⁷ to 10²¹ per cm³ that give the coefficient the carriers' own sign, and leave the Fermi level within 0.5 eV of the gap. At 300, 600 and 900 K it is still rising at one of those limits. At 300 K its coefficient is under 100 μV/K in size, so the carriers' own conduction of heat would leave a poor thermoelectric."]}, "run_times": {"this_property": ["r²SCAN+SOC single point with band energies, 4 runs (8 atoms, 96 k-points): from 24 s (bands at 40 k-points) to 58 s (bands at 161 k-points) on 16 vCPUs (AMD EPYC), summing to 3.0 min.", "BoltzTraP2, band interpolation and Boltzmann transport (8 atoms, 10 bands, 347 irreducible k-points): 19 s on 4 vCPUs (AMD EPYC).", "BoltzTraP2, band interpolation and search for valleys (8 atoms, 10 bands, 347 irreducible k-points): 17 s on 4 vCPUs (AMD EPYC).", "Together these used 50 vCPU-minutes."]}}